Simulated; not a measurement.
{"formula": "Na2PuBr6", "space_group": "Pnnm", "property": "relaxed structure and formation energy", "method": {"name": "r²SCAN+U (U = 1 eV on Pu)", "program": "dft", "known_error": "On 18 oxides and halides of Np and Pu in our tests, each left out of the fit of its elements' energies, it missed measured formation enthalpies by 0.04 eV per atom on average, but, partly against estimated enthalpies, it put some halides 0.05 to 0.27 too low."}, "notes": ["A learned potential took the relaxation's first steps, and DFT finished it. No distortion of lower symmetry was looked for, except any that an order of spins or orbitals brings, so the crystal may be unstable against one.", "The values with spin–orbit coupling rest on a further run, with no atom moved and the spins started along c. All the others leave it out.", "The hull is built from a list of measured and predicted phases of these elements, in the same method. Most of those were relaxed by a learned potential and then loosely by DFT, which in a few left the potential's cell as it was.", "The energies of the metals with a U, and of O₂, F₂ and Cl₂, each have a shift that is fitted to measured formation enthalpies.", "The density takes Pu's mass number as 244.", "A label such as Br1 counts that element's sites, in the structure's order.", "The formation energy is relative to bcc Na, Pu's fitted energy and solid Br₂.", "The moments on plutonium are the spins alone, without the orbital moment, which opposes the spin and is usually as large or larger. The real moments on plutonium, and their order, may be quite different, or they may vanish.", "Plutonium has no stable isotope, so this crystal is radioactive.", "The formation energy isn't corrected for spin–orbit coupling.", "In our tests on NpO₂ and PuO₂, the gap in r²SCAN+U was 0.9 to 1.4 eV too narrow (against the measured gaps in McCleskey et al., J. Appl. Phys. 113, 013515, 2013).", "With spin–orbit coupling a gap in r²SCAN+U is usually too narrow, so it needn't be nearer the real one than the gap without.", "r²SCAN+U can choose the wrong magnetic order, or give one to a crystal that really has none."], "caution": "Some of these results are doubtful; see the notes after them.", "structure": {"cell": {"a": 6.673, "b": 7.409, "c": 12.254}, "sites": [["Na", "4e", 0, 0, 0.1778], ["Pu", "2c", 0, 0.5, 0], ["Br", "4g", 0.2295, 0.189, 0], ["Br", "8h", 0.2369, 0.6676, 0.1563]], "relaxed_in": "r²SCAN+U (U = 1 eV on Pu)", "before_relaxation": {"source": "a calculated one from the Alexandria database", "space_group": "Pnnm", "cell": {"a": 6.995, "b": 7.391, "c": 12.412}, "sites": [["Na", "4e", 0, 0, 0.1797], ["Pu", "2c", 0, 0.5, 0], ["Br", "4g", 0.2233, 0.191, 0], ["Br", "8h", 0.2268, 0.6591, 0.1574]]}}, "values": {"formation_energy_eV_per_atom": -1.695, "energy_above_hull_meV_per_atom": 0, "band_gap_eV": 1.24, "gap_is_direct": false, "least_direct_gap_eV": 1.29, "density_g_per_cm3": 4.22, "volume_Å3_per_atom": 33.65, "magnetic_order": "ferromagnetic", "kind_of_order_is_decided_in_this_method": false, "net_moment_μB_per_formula_unit": 4.0, "band_gap_with_spin_orbit_eV": 1.11, "dimensions_of_bonding": 3, "is_polar": false, "nearest_neighbours_Å": {"Pu–Br": 2.77, "Na–Br": 2.94}, "neighbours": {"Na": "6 Br (2 at 2.94, 2 at 2.96 and 2 at 3.01 Å) [NaBr₆ octahedron, angles 80 to 95°]", "Pu": "6 Br (2 at 2.77 and 4 at 2.78 Å) [PuBr₆ octahedron, angles 87 to 93°]", "Br1": "1 Pu at 2.77 Å and 2 Na at 3.01 Å", "Br2": "1 Pu at 2.78 Å and 2 Na at 2.94 and 2.96 Å"}, "lowest_mixture_of_other_formulas": [{"formula": "PuBr3", "space_group": "C2/m", "share_of_atoms": 0.444, "formation_energy_eV_per_atom": -1.983, "structure_is_from": "the Materials Project"}, {"formula": "NaBr", "space_group": "Fm-3m", "share_of_atoms": 0.422, "formation_energy_eV_per_atom": -1.807, "structure_is_from": "the Materials Project"}, {"formula": "NaBr11", "space_group": "P-1", "share_of_atoms": 0.133, "formation_energy_eV_per_atom": -0.305, "structure_is_by_analogy": true}], "energy_above_that_mixture_meV_per_atom": -10}, "notes_on_the_results": {"notes": ["The lowest orders that were compared lie within 1 meV per magnetic atom of each other, so in this method the crystal would order only below about 10 K, if at all, unless other pairs of spins couple more strongly.", "Through its 6 Br, Na shares edges with 1 Na and 2 Pu, and corners with 4 Na (Na–Br–Na 128°) and 2 Pu. Through its 6 Br, Pu shares edges with 4 Na, and corners with 4 Na.", "Another structure of this formula, one built by analogy in space group P-3m1, lies 12 meV per atom above the crystal.", "The magnetic order is undecided, since the lowest states are too close to rank with confidence.", "Occupations of the f shells' natural orbitals, out of 1 for each spin, with U = 1 eV on Pu: Pu, majority 0.99 × 4, 0.24, 0.22, 0.09 and minority 0.11 × 2, 0.09, 0.03 × 3, 0.00. These 5f orbitals are found without spin–orbit coupling, which would mix them, so the real states are combinations of them.", "The electrons with a U may settle in several states, and this is the lowest that a search found in this cell.", "The band gap is indirect, from a point near k = (0, 0, 0.17) to the zone-boundary point k = (0, 0.5, 0). Both edges of the gap belong to the majority spin. The least direct gap within one spin lies at a point near k = (0, 0, 0.17). Here k is in the reciprocal axes of the conventional cell."]}, "run_times": {"relaxation_and_ground_state": ["The learned potential PET-OMat, first guess at the structure, which DFT may not use (18 atoms): 8 s on 4 vCPUs (AMD EPYC).", "r²SCAN+U single point, 8 runs (18 atoms, spin-polarised): from 39 s (8 k-points, light settings) to 2.5 min (18 k-points, light settings) on 4 vCPUs (Intel Xeon), summing to 12 min.", "r²SCAN+U single point, 7 runs (spin-polarised): from 22 s (36 atoms, 8 k-points, light settings) to 5.7 min (36 atoms, 32 k-points) on 16 vCPUs, summing to 11 min.", "r²SCAN+U search for the lowest filling of the orbitals, 2 runs (18 atoms, 4 k-points, spin-polarised, light settings): 33 s to 7.1 min each on 4 vCPUs (Intel Xeon).", "r²SCAN+U relaxation (18 atoms, 18 k-points, spin-polarised, 7 steps): 3.8 min on 16 vCPUs (Intel Xeon).", "r²SCAN+U single point with band energies, 4 runs (18 atoms, spin-polarised): from 29 s (12 k-points, bands at 18 k-points) to 2.6 min (64 k-points, bands at 54 k-points) on 16 vCPUs (Intel Xeon), summing to 5.8 min.", "r²SCAN+U+SOC single point with band energies, 2 runs (18 atoms, 12 k-points): 5.0 min (bands at 18 k-points) and 25 min (with a search for the band edges over many further k-points) on 16 vCPUs (Intel Xeon).", "Together these used 15 vCPU-hours."]}}